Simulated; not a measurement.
{"formula": "AcThTe6", "space_group": "Amm2", "property": "electric field gradients and quadrupole couplings", "method": {"name": "r²SCAN+rVV10", "program": "dft", "known_error": "In our tests on 74 crystals, 83 quadrupole couplings of various elements lay typically 10% from the measured ones, and within 25% four times in five, though small ones can be far off."}, "notes": ["The gradients are for atoms at rest. Vzz is the tensor's principal value of largest size. A coupling is the size of eQVzz/h, for the isotope's tabulated quadrupole moment Q (Stone, IAEA, INDC(NDS)-0833, 2021). A site's number counts its element's sites in the structure's order.", "Spin–orbit coupling is left out, which can move the gradients at and beside Th and Te. In our tests it moved some heavy elements' by next to nothing, and Bi's in Bi₂Se₃ by over half.", "We haven't compared a gradient at Ac and Th with measurement, so the known error doesn't cover it."], "structure": {"cell": {"a": 4.489, "b": 4.488, "c": 26.14}, "sites": [["Ac", "2a", 0, 0, 0], ["Th", "2b", 0.5, 0, 0.3307], ["Te", "2a", 0, 0, 0.2401], ["Te", "2a", 0, 0, 0.5999], ["Te", "2a", 0, 0, 0.8673], ["Te", "2b", 0.5, 0, 0.1002], ["Te", "2b", 0.5, 0, 0.4567], ["Te", "2b", 0.5, 0, 0.7403]], "relaxed_in": "r²SCAN+rVV10", "starting_structure": "a calculated one from the Alexandria database"}, "values": {"sites": {"Ac": {"Vzz_1e21_V_per_m2": 0.67, "asymmetry": 0.69}, "Th": {"Vzz_1e21_V_per_m2": -13.7, "asymmetry": 0.01, "Vzz_axis": "along c (towards a neighbouring Te)", "isotope": "229Th", "quadrupole_coupling_size_MHz": 1027, "highest_NQR_line_MHz": 308}, "Te1": {"Vzz_1e21_V_per_m2": -42.3, "asymmetry": 0.26}, "Te2": {"Vzz_1e21_V_per_m2": -55.1, "asymmetry": 0.15}, "Te3": {"Vzz_1e21_V_per_m2": -16.6, "asymmetry": 0.0}, "Te4": {"Vzz_1e21_V_per_m2": -54.3, "asymmetry": 0.15}, "Te5": {"Vzz_1e21_V_per_m2": 1.48, "asymmetry": 0.06}, "Te6": {"Vzz_1e21_V_per_m2": -42.7, "asymmetry": 0.27}}}, "ground_state": {"method": "r²SCAN+rVV10", "program": "dft", "energy_above_hull_meV_per_atom": 6, "magnetic_order": "none"}, "notes_on_the_results": {"notes": ["At Ac, Te1, Te2, Te3, Te4, Te5 and Te6, a coarser mesh of k-points may change the gradient by up to a quarter, or by 0.04 × 10²¹ V/m² where it is small."]}, "run_times": {"this_property": ["r²SCAN+rVV10 single point with electric field gradients, 2 runs (8 atoms): 69 s (720 k-points) and 94 s (1,600 k-points) on 16 vCPUs (Intel Xeon)."]}}